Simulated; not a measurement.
{"formula": "Mg14CrSn", "space_group": "Amm2", "property": "relaxed structure and formation energy", "method": {"name": "r²SCAN", "program": "dft", "known_error": "On magnetic metals in our tests, it missed measured formation enthalpies by 0.08 eV per atom and volumes by 2% on average. Its competing phases and elements may have used any of our builds. Put on one zero, their energies agreed within 0.13 meV per atom in nine of ten, but about one magnetic run in fifty ended in another state."}, "notes": ["A learned potential took the relaxation's first steps, and DFT finished it. No distortion of lower symmetry was looked for, except any that an order of spins or orbitals brings, so the crystal may be unstable against one.", "The values with spin–orbit coupling rest on a further run, with no atom moved and the spins started along c. All the others leave it out.", "The hull is built from a list of measured and predicted phases of these elements, in the same method. Most of those were relaxed by a learned potential and then loosely by DFT, which in a few left the potential's cell as it was.", "In our tests the cohesive energies of 22 transition metals missed by 0.4 eV per atom on average, and a compound carries its elements' errors in proportion.", "The states at the Fermi level are averaged over about 0.1 eV.", "A label such as Mg1 counts that element's sites, in the structure's order.", "The relaxed crystal is itself among the listed phases, one from the Materials Project.", "r²SCAN puts the magnetic metals Cr, Fe and Co too low in energy beside many of their compounds, so one that has been made can seem unstable, most of all where that element is among its competing phases. In our tests, the formation energies of CoSb, Co₂P, Zr₂Co, HfCo₂, FeGe, FeSi and Cr₃Si lay about 0.1 to 0.2 eV per atom above measured ones, but those of Pt's alloys with Cr or Fe (CrPt₃, FePt, FePt₃ and Fe₃Pt) lay about as far below. r²SCAN puts grey tin, the reference for Sn, about 0.1 eV per atom too far below white tin, the metal (against the real difference in Mehl et al., arXiv:2010.07168). So a metal's formation energy can be about 0.1 eV too high for each Sn atom, as our fit to measured intermetallics also finds, with a wide scatter. That changes its energy above the hull only where elemental Sn is a competing phase.", "r²SCAN can give a metal moments that are too large, or that the real one lacks, and can choose the wrong order."], "structure": {"cell": {"a": 10.23, "b": 6.3, "c": 10.929}, "sites": [["Mg", "2a", 0, 0, 0], ["Mg", "2a", 0, 0, 0.4999], ["Mg", "4c", 0.2492, 0, 0.6676], ["Mg", "4c", 0.2525, 0, 0.1647], ["Mg", "4d", 0, 0.2496, 0.2511], ["Mg", "4e", 0.5, 0.2488, 0.2483], ["Mg", "8f", 0.2553, 0.2461, 0.9175], ["Cr", "2b", 0.5, 0, 0.0007], ["Sn", "2b", 0.5, 0, 0.5011]], "relaxed_in": "r²SCAN", "before_relaxation": {"source": "a calculated one from the Alexandria database", "space_group": "Amm2", "cell": {"a": 10.285, "b": 6.297, "c": 10.991}, "sites": [["Mg", "2a", 0, 0, 0], ["Mg", "2a", 0, 0, 0.4995], ["Mg", "4c", 0.2483, 0, 0.6673], ["Mg", "4c", 0.2554, 0, 0.1634], ["Mg", "4d", 0, 0.2489, 0.2508], ["Mg", "4e", 0.5, 0.2496, 0.2486], ["Mg", "8f", 0.2568, 0.2449, 0.917], ["Cr", "2b", 0.5, 0, 0.0009], ["Sn", "2b", 0.5, 0, 0.5021]]}}, "values": {"formation_energy_eV_per_atom": 0.012, "energy_above_hull_meV_per_atom": 61, "cohesive_energy_eV_per_atom": 1.91, "band_gap_eV": 0.0, "states_at_fermi_level_per_eV_per_atom": 0.39, "unenhanced_sommerfeld_coefficient_mJ_per_K2_per_mol_of_atoms": 0.91, "density_g_per_cm3": 2.41, "volume_Å3_per_atom": 22.01, "magnetic_order": "antiferromagnetic", "kind_of_order_is_decided_in_this_method": true, "net_moment_μB_per_formula_unit": 0.0, "formation_energy_with_spin_orbit_eV_per_atom": 0.012, "band_gap_with_spin_orbit_eV": 0.0, "states_at_fermi_level_with_spin_orbit_per_eV_per_atom": 0.39, "dimensions_of_bonding": 3, "is_polar": true, "nearest_neighbours_Å": {"Mg–Cr": 3.08, "Mg–Mg": 3.1, "Mg–Sn": 3.11}, "neighbours": {"Mg1, Mg2 and Mg5": "12 Mg at 3.13 to 3.19 Å [anticuboctahedron]", "Mg3": "11 Mg at 3.13 to 3.17 Å and 1 Sn at 3.15 Å [anticuboctahedron]", "Mg4": "1 Cr at 3.10 Å and 11 Mg at 3.11 to 3.19 Å [anticuboctahedron]", "Mg6": "8 Mg (4 at 3.11, 3 at 3.14 and 1 at 3.16 Å), 2 Cr at 3.13 and 3.18 Å and 2 Sn at 3.13 and 3.18 Å [anticuboctahedron]", "Mg7": "1 Cr at 3.08 Å, 10 Mg at 3.10 to 3.20 Å and 1 Sn at 3.11 Å [anticuboctahedron]", "Cr": "10 Mg at 3.08 to 3.18 Å and 2 Sn at 3.15 Å [anticuboctahedron]", "Sn": "10 Mg at 3.11 to 3.18 Å and 2 Cr at 3.15 Å [anticuboctahedron]"}, "lowest_mixture_of_other_formulas": [{"formula": "Mg", "share_of_atoms": 0.75}, {"formula": "Mg2Sn", "space_group": "Fm-3m", "share_of_atoms": 0.188, "formation_energy_eV_per_atom": -0.26, "structure_is_from": "the Materials Project"}, {"formula": "Cr", "share_of_atoms": 0.062}], "energy_above_that_mixture_meV_per_atom": 61}, "notes_on_the_results": {"notes": ["The formation energy is relative to hcp Mg, antiferromagnetic bcc Cr and grey Sn.", "Another structure of this formula, one from the Materials Project in space group P-6m2, is level with the crystal, and has nearly the same volume."]}, "run_times": {"relaxation_and_ground_state": ["The learned potential PET-OMat, first guess at the structure, which DFT may not use (16 atoms): 8 s on 4 vCPUs (AMD EPYC).", "r²SCAN single point (16 atoms, 32 k-points, spin-polarised): 55 s on 4 vCPUs (Intel Xeon).", "r²SCAN single point, 9 runs (spin-polarised): from 13 s (16 atoms, 128 k-points, light settings) to 2.3 min (32 atoms, 324 k-points) on 16 vCPUs, summing to 6.0 min.", "r²SCAN relaxation, 2 runs (spin-polarised): 28 s (16 atoms, 120 k-points, 5 steps) and 2.7 min (32 atoms, 324 k-points, 4 steps) on 16 vCPUs.", "r²SCAN single point with band energies (32 atoms, 324 k-points, bands at 87 k-points, spin-polarised): 2.8 min on 16 vCPUs (AMD EPYC).", "r²SCAN single point with density of states (32 atoms, 45 k-points, 360-point k-mesh for the density of states, spin-polarised): 79 s on 16 vCPUs (AMD EPYC).", "r²SCAN+SOC single point with density of states (32 atoms, 45 k-points, 360-point k-mesh for the density of states): 3.9 min on 16 vCPUs (Intel Xeon).", "Together these used 4.6 vCPU-hours."]}}